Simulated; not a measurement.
{"formula": "RbK2LuV2O8", "space_group": "P-3m1", "property": "orbital make-up of the electronic states", "method": {"name": "r²SCAN, with Löwdin's projections of the states", "program": "our DFT code", "known_error": "In our tests on 61 crystals, our DFT code and VASP agreed within 0.05 eV on a centre and 1 point on a share nine times in ten, but another choice of orbitals often changes a share by 10 to 60% of itself, and typically moves a centre by 0.1 eV, or by 0.3 for an early metal's d and 0.7 for a metal's p."}, "notes": ["Our DFT code projects the states on free atoms' orbitals, made orthogonal by Löwdin's method, and our own script averages over energy, so counts and shares are approximate.", "A shell's centre is the mean energy of the middle 80% of its filled states, over all its element's atoms, and its marks are the means around their 10% and 90% points. Its count includes its share of the bonds, so a formally empty shell has one too.", "What a shell has below the lowest energy that is counted, as in the 2s bands of N, O and F, is left out, so its count can be short.", "Energies are from the valence-band top, and states are counted down to −12 eV, or −17 for Rb 4p and K 3p. A shell may have gaps between its marks, so its centre is a mean and needn't be a level. Weight in a distant band can pull a mark far out, and the centre too.", "The shares of the highest filled and the lowest empty state are means over any states that are degenerate with them. Those within 0.3 eV can differ, since a flatter band nearby can outweigh that state.", "The rest of the states lies in shells that aren't named, such as most elements' outer s, or in no orbital, as between the atoms. Most metals' empty p shells aren't projected on, so their neighbours' counts and shares take in part of that weight.", "The d shell of Lu is wide enough to take in part of the neighbours' states, so its weight in the filled states can be too high.", "r²SCAN puts Lu's filled 4f levels too high, so their centre is too shallow, and their share of the highest filled states can be too high.", "These states are calculated without spin–orbit coupling, which would split Lu 4f and Rb 4p.", "The remaining notes are on the crystal's structure and ground state.", "In a chromate or an alkali metal's vanadate, the gap in r²SCAN can be too wide, as four were by 15 to 23% in our tests."], "values": {"filled_shells": {"Rb 4p": {"electrons_per_atom": 6.0, "centre_eV": -8.48, "lower_mark_eV": -8.5, "upper_mark_eV": -8.4}, "K 3p": {"electrons_per_atom": 6.0, "centre_eV": -11.42, "lower_mark_eV": -11.5, "upper_mark_eV": -11.4}, "Lu 5d": {"electrons_per_atom": 1.2, "centre_eV": -2.57, "lower_mark_eV": -3.8, "upper_mark_eV": -1.0}, "Lu 4f": {"electrons_per_atom": 14.0, "centre_eV": -1.37, "lower_mark_eV": -2.0, "upper_mark_eV": -0.8}, "V 3d": {"electrons_per_atom": 3.0, "centre_eV": -2.8, "lower_mark_eV": -3.4, "upper_mark_eV": -1.8}, "O 2p": {"electrons_per_atom": 4.9, "centre_eV": -1.72, "lower_mark_eV": -3.2, "upper_mark_eV": -0.2}}, "shares_within_0.3_eV_of_the_valence_band_top_percent": {"O 2p": 93, "Lu 4f": 5, "the rest": 1}, "shares_within_0.3_eV_of_the_conduction_band_bottom_percent": {"V 3d": 67, "O 2p": 19, "Lu 5d": 10, "the rest": 4}, "shares_of_the_highest_filled_state_percent": {"O 2p": 99, "the rest": 1}, "shares_of_the_lowest_empty_state_percent": {"V 3d": 67, "O 2p": 15, "Lu 5d": 14, "the rest": 4}}, "structure": {"cell": {"a": 5.884, "c": 7.593}, "sites": [["Rb", "1a", 0, 0, 0], ["K", "2d", "1/3", "2/3", 0.311], ["Lu", "1b", 0, 0, 0.5], ["V", "2d", "1/3", "2/3", 0.7514], ["O", "2d", "1/3", "2/3", 0.9685], ["O", "6i", 0.174, 0.826, 0.6711]], "relaxed_in": "r²SCAN", "starting_structure": "a calculated one from the Materials Project"}, "ground_state": {"method": "r²SCAN", "program": "our DFT code", "energy_above_hull_meV_per_atom": 0, "magnetic_order": "none"}, "notes_on_the_results": {"notes": ["The highest energy at which Rb 4p holds most of the states is −8.43 eV, and the next band begins 4.70 eV above that. The highest energy at which K 3p holds most of the states is −11.33 eV, and the next band begins 2.80 eV above that."]}, "run_times": {"this_property": ["Our DFT code, r²SCAN single point with density of states (14 atoms, 100 k-points, 968-point k-mesh for the density of states): 25 s on 16 vCPUs (Intel Xeon)."]}}